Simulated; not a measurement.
{"formula": "PbMgCoF6", "space_group": "P-31c", "property": "relaxed structure and formation energy", "method": {"name": "r²SCAN+U (U = 2.3 eV on Co)", "program": "dft", "known_error": "On oxides and halides with a U in our tests, it missed measured formation enthalpies by 0.03 eV per atom and volumes by 1% on average. Its competing phases and elements may have used any of our builds. Put on one zero, their energies agreed within 0.13 meV per atom in nine of ten, but about one magnetic run in fifty ended in another state."}, "notes": ["A learned potential took the relaxation's first steps, and DFT finished it. No distortion of lower symmetry was looked for, except any that an order of spins or orbitals brings, so the crystal may be unstable against one.", "The values with spin–orbit coupling rest on a further run, with no atom moved and the spins started along c. All the others leave it out. In our tests on four compounds of Pb, formation energies lay 0.12 eV per atom below measured enthalpies on average without the coupling, and 0.03 below with it.", "The hull is built from a list of measured and predicted phases of these elements, in the same method. Most of those were relaxed by a learned potential and then loosely by DFT, which in a few left the potential's cell as it was.", "The energies of the metals with a U, and of O₂, F₂ and Cl₂, each have a shift that is fitted to measured formation enthalpies.", "In our tests on fluorides of Cr and Co, the method favoured the metal's higher valence by about 0.2 eV per metal atom, which bears on the energy above the hull.", "The formation energy is relative to fcc Pb, hcp Mg, Co's fitted energy and F₂'s fitted energy.", "Our list of phases has no other structure of this formula, so none was compared.", "In our tests on five chlorides and bromides, the gap in r²SCAN with a U was up to 1.5 eV too narrow. We have tested no fluoride, whose gap may be several eV too narrow.", "r²SCAN+U can choose the wrong magnetic order, or give one to a crystal that really has none."], "caution": "Some of these results are doubtful; see the notes after them.", "structure": {"cell": {"a": 5.337, "c": 10.42}, "sites": [["Pb", "2b", 0, 0, 0], ["Mg", "2c", "1/3", "2/3", 0.25], ["Co", "2d", "2/3", "1/3", 0.25], ["F", "12i", 0.0079, 0.3696, 0.1458]], "relaxed_in": "r²SCAN+U (U = 2.3 eV on Co)", "before_relaxation": {"source": "a calculated one from the Alexandria database", "space_group": "P-31c", "cell": {"a": 5.405, "c": 10.521}, "sites": [["Pb", "2b", 0, 0, 0], ["Mg", "2c", "1/3", "2/3", 0.25], ["Co", "2d", "2/3", "1/3", 0.25], ["F", "12i", 0.0065, 0.369, 0.1454]]}}, "values": {"formation_energy_eV_per_atom": -2.905, "energy_above_hull_meV_per_atom": 25, "band_gap_eV": 3.91, "gap_is_direct": false, "least_direct_gap_eV": 3.93, "density_g_per_cm3": 5.23, "volume_Å3_per_atom": 14.28, "magnetic_order": "ferromagnetic", "kind_of_order_is_decided_in_this_method": false, "net_moment_μB_per_formula_unit": 3.0, "formation_energy_with_spin_orbit_eV_per_atom": -2.862, "band_gap_with_spin_orbit_eV": 3.86, "dimensions_of_bonding": 3, "is_polar": false, "nearest_neighbours_Å": {"Mg–F": 1.99, "Co–F": 2.04, "Pb–F": 2.47}, "neighbours": {"Pb": "6 F at 2.47 Å [PbF₆ octahedron, angles 86 to 94°]", "Mg": "6 F at 1.99 Å [MgF₆ octahedron, angles 82 to 93°]", "Co": "6 F at 2.04 Å [CoF₆ octahedron, angles 79 to 94°]", "F": "1 Mg at 1.99 Å, 1 Co at 2.04 Å and 1 Pb at 2.47 Å"}, "shortest_distances_of_other_pairs_Å": {"Mg–Co": 3.08}, "lowest_mixture_of_other_formulas": [{"formula": "Pb2MgF6", "space_group": "P4_2/ncm", "share_of_atoms": 0.5, "formation_energy_eV_per_atom": -3.002, "structure_is_by_analogy": true}, {"formula": "CoF2", "space_group": "P4_2/mnm", "share_of_atoms": 0.333, "formation_energy_eV_per_atom": -2.363, "structure_is_from": "the Materials Project"}, {"formula": "MgF2", "space_group": "P4_2/mnm", "share_of_atoms": 0.167, "formation_energy_eV_per_atom": -3.849, "structure_is_from": "the Materials Project"}], "energy_above_that_mixture_meV_per_atom": 25}, "notes_on_the_results": {"notes": ["The lowest orders that were compared lie within 1 meV per magnetic atom of each other, so in this method the crystal would order only below about 10 K, if at all, unless other pairs of spins couple more strongly.", "Through its 6 F, Pb shares corners with 6 Mg and 6 Co. Through its 6 F, Mg shares edges with 3 Co, and corners with 6 Pb. Through its 6 F, Co shares edges with 3 Mg, and corners with 6 Pb.", "The magnetic order is undecided, since the lowest states are too close to rank with confidence.", "The gap depends on the order: in r²SCAN+U and on the same k-points, another state, with opposed spins and no net moment, has a gap that is 0.09 eV wider.", "Occupations of the d shells' natural orbitals, out of 1 for each spin, with U = 2.3 eV on Co: Co, majority 1.00 × 5 and minority 1.00 × 2, 0.09 × 2, 0.03.", "The electrons with a U may settle in several states, and this is the lowest that a search found in this cell.", "The band gap is indirect, from a point near k = (0.66, −0.33, 0.12) to Γ. Both edges of the gap belong to the minority spin. The least direct gap within one spin lies at a point near k = (0.66, −0.33, 0.12). Here k is in the reciprocal axes of the conventional cell."]}, "run_times": {"relaxation_and_ground_state": ["The learned potential PET-OMat, first guess at the structure, which DFT may not use (18 atoms): 11 s on 4 vCPUs (Intel Xeon).", "r²SCAN+U single point, 10 runs (18 atoms): from 9 s (48 k-points, light settings) to 27 s (100 k-points, spin-polarised, light settings) on 4 vCPUs (Intel Xeon), summing to 3.1 min.", "r²SCAN+U single point, 6 runs (spin-polarised): from 11 s (36 atoms, 24 k-points, light settings) to 24 s (36 atoms, 50 k-points, light settings) on 16 vCPUs (Intel Xeon), summing to 1.9 min.", "r²SCAN+U search for the lowest filling of the orbitals, 2 runs (18 atoms, 12 k-points, spin-polarised, light settings): 15 s to 5.2 min each on 4 vCPUs (Intel Xeon).", "r²SCAN+U relaxation (18 atoms, 48 k-points, spin-polarised, 5 steps): 14 s on 16 vCPUs (Intel Xeon).", "r²SCAN+U single point with band energies, 3 runs (18 atoms, 196 k-points, spin-polarised): from 15 s (bands at 27 k-points) to 24 s (bands at 42 k-points) on 16 vCPUs (Intel Xeon), summing to 63 s.", "r²SCAN+U single point with band energies (18 atoms, 32 k-points, bands at 11 k-points, spin-polarised): 23 s on 4 vCPUs (Intel Xeon).", "r²SCAN+U+SOC single point with band energies (18 atoms, 32 k-points, bands at 11 k-points): 16 s on 16 vCPUs (Intel Xeon).", "Together these used 91 vCPU-minutes."]}}